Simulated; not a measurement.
{"formula": "Pd", "space_group": "Fm-3m", "property": "dilute substitutional solute", "of": {"solute": "Nb"}, "method": {"name": "r²SCAN supercell, relaxed in a fixed cell and corrected for its strain", "program": "dft", "known_error": "In pure non-magnetic metals, plain r²SCAN missed 22 measured heats of solution by 0.13 eV on average and up to 0.5, 32 changes of volume by 0.6 Å³ and up to 3.8, with transition metals' the worst, and 18 bindings with a vacancy by 0.07 eV and up to 0.2, and all three heats at saturation were 0.3 to 0.7 eV too high; no magnet was checked in this functional."}, "notes": ["One atom of Nb took the place of one of Pd in a ferromagnetic supercell of 48 atoms that repeats every 9.6 Å, and the atoms were relaxed in the fixed cell.", "No site between the atoms was calculated. Each relaxation kept its starting symmetry, so a lower form with less would have been missed. Zero-point motion and the entropy of vibrations are left out."], "caution": "Some of these results are doubtful; see the notes after them.", "structure": {"cell": {"a": 3.912}, "sites": [["Pd", "4a", 0, 0, 0]], "relaxed_in": "r²SCAN", "starting_structure": "a measured one from the Crystallography Open Database"}, "values": {"replaces": "Pd", "heat_of_solution_from_its_element_eV": -2.56, "heat_of_solution_at_saturation_eV": 0.13, "change_of_volume_Å3_per_solute_atom": 0.6, "solute_moment_μB": -0.1}, "ground_state": {"method": "r²SCAN", "program": "dft", "energy_above_hull_meV_per_atom": 0, "magnetic_order": "ferromagnetic"}, "notes_on_the_results": {"notes": ["Its heat of solution is −2.56 eV, counted from bcc Nb (space group Im-3m), so dissolving it gives off heat. At saturation the heat is 0.13 eV, with a chemical potential, counted from the element at 0 K, of −2.69 eV for Nb, in equilibrium with solid NbPd₈ from OQMD. The higher that is, the less dissolves.", "Relaxing moves the nearest atoms: 12 Pd by 0.03 Å inwards on average. By the cell's stress and the host's bulk modulus, each atom of Nb would swell the crystal by 0.6 Å³, or 4% of a mean atom's volume. The Nb has a moment of 0.13 μB, against the host's. It changes the crystal's net moment by −5.66 μB.", "The real host may have no moments, and any that they induce on the solute would then be false too.", "The remaining notes are on the crystal's structure and ground state.", "Learned potentials relaxed some other structures of this formula and put them higher, and DFT didn't calculate them, so one may still be lower.", "DFT often gives a metal weak moments that the real one lacks, so this one's may not be real."]}, "run_times": {"this_property": ["Choice of a supercell: 4 s on 16 vCPUs (AMD EPYC).", "r²SCAN single point, 3 runs (1 atom, 10,368 k-points, spin-polarised): 42 to 52 s each on 4 vCPUs (AMD EPYC), summing to 2.3 min.", "r²SCAN single point, 3 runs (48 atoms, spin-polarised): from 67 s (3×3×3 k-mesh) to 5.7 min (6×6×6 k-mesh) on 16 vCPUs, summing to 9.0 min.", "r²SCAN relaxation in a fixed cell, 2 runs (48 atoms, 3×3×3 k-mesh, spin-polarised): 72 s (3 steps) and 89 s (4 steps) on 16 vCPUs (AMD EPYC).", "Together these used 3.3 vCPU-hours.", "Its runs, timed or not, include those on the perfect crystal, but not any shared ones behind its elements' energies and its competing phases."]}}